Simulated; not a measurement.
{"formula": "Ce2(C3H2O6)3·6H2O", "space_group": "R32", "property": "band gap", "method": {"name": "HSE06, without phonons or spin–orbit coupling", "program": "dft", "known_error": "We have no test on such magnets, and in our tests on 44 magnetic insulators of 3d metals HSE06 missed the measured gap by 0.7 eV on average."}, "notes": ["Coordinates of k are in the reciprocal axes of the conventional cell.", "The remaining notes are on the crystal's structure and ground state.", "r²SCAN leaves the 4f electron of trivalent Ce at the Fermi level, which can make an insulator a metal. A partly filled 4f shell has several states in r²SCAN, and a calculation can end in one that is up to 0.1 eV per atom above the lowest.", "r²SCAN+rVV10 can choose the wrong magnetic order, or give one to a crystal that really has none."], "caution": "The crystal's structure or ground state is in some doubt; see the notes after the results.", "structure": {"cell": {"a": 9.699, "c": 20.828}, "sites": [["Ce", "6c", 0, 0, 0.2284], ["H", "18f", 0.0243, 0.8326, 0.6466], ["H", "18f", 0.0922, 0.8434, 0.8749], ["H", "18f", 0.0712, 0.5715, 0.785], ["C", "9d", 0.4625, 0, 0], ["C", "18f", 0.0198, 0.3082, 0.3923], ["O", "18f", 0.0084, 0.8267, 0.1451], ["O", "18f", 0.0356, 0.2744, 0.7606], ["O", "18f", 0.0568, 0.492, 0.2674], ["O", "18f", 0.058, 0.8577, 0.3187]], "relaxed_in": "r²SCAN+rVV10", "starting_structure": "a measured one from the Crystallography Open Database"}, "values": {"band_gap_eV": 4.0, "gap_type": "direct", "valence_top_at": "zone-boundary point k = (0.5, 0, 0.5)", "conduction_bottom_at": "zone-boundary point k = (0.5, 0, 0.5)", "least_direct_gap_eV": 4.0}, "ground_state": {"method": "r²SCAN+rVV10", "program": "dft", "energy_above_hull_meV_per_atom": 72, "band_gap_eV": 1.11, "magnetic_order": "antiferromagnetic", "kind_of_order_is_decided_in_this_method": false}, "notes_on_the_results": {"notes": ["The valence bands are as high at the zone-boundary point k = (0, 0, 1.5), to within 0.01 eV.", "The remaining notes are on the crystal's structure and ground state.", "The magnetic order is undecided, since the states that were compared may fill their orbitals differently."]}, "run_times": {"this_property": ["HSE06 single point with band energies, with its SCF unconverged (53 atoms, 16 k-points, bands at 2 k-points, spin-polarised): 89 s on 16 vCPUs (AMD EPYC).", "HSE06 single point with band energies (53 atoms, 16 k-points, bands at 2 k-points, spin-polarised): 13 min on 16 vCPUs (AMD EPYC).", "Together these used 3.8 vCPU-hours."]}}